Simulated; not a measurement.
{"title": "First ligand exchange, on α-cristobalite SiO₂(101) with 4.9 single silanols per nm²: SiH₃(NsBu₂) binds at O–H and loses NsBu₂ as HNsBu₂", "sort": "first ligand exchange", "process": "Steps of this sort occur in a precursor's half-cycle of atomic layer deposition. These molecules and this surface are one of many combinations that were calculated for comparison, and need not be a working process.", "equation": "O–H* + SiH₃(NsBu₂) → O–SiH₃* + HNsBu₂", "notation": "A star marks what is bound to the surface. NsBu₂ is di-sec-butylamido.", "surface": "α-cristobalite SiO₂(101) with 4.9 single silanols per nm²", "molecules": ["SiH₃(NsBu₂), (di-sec-butylamino)silane (DSBAS)", "HNsBu₂, di-sec-butylamine"], "series": [{"series": "on several surfaces: SiH₃(NsBu₂) binds at X–H and loses NsBu₂ as HNsBu₂", "what_changes": "the surface", "here": "α-cristobalite SiO₂(101) with 4.9 single silanols per nm²"}, {"series": "on α-cristobalite SiO₂(101) with 4.9 single silanols per nm²: SiH₃L binds at O–H and loses L as HL", "what_changes": "the ligand L", "here": "NsBu₂"}, {"series": "on α-cristobalite SiO₂(101) with 4.9 single silanols per nm²: SiH₃(NsBu₂) binds at O–H and loses L as HL", "what_changes": "which ligand L reacts", "here": "NsBu₂"}], "method": {"slab": "The slab was cut from the bulk crystal, with two sheets of tetrahedra. Its lowest layers are held at the bulk's places, and their cut bonds are capped with H. Its top was annealed with the learned potential PET-MAD-S 1.6, and r²SCAN+rVV10 then chose among several forms. The cell has r²SCAN+rVV10's own lattice constants. For this record DFT relaxed all but the 40 held atoms of the slab's 112 (Si₃₂H₁₆O₆₄), in a periodic cell of 12.86 by 12.86 Å at 99° (1.63 nm²) that is 27.5 Å high. Any DFT that went into making the slab beforehand, as for its lattice constants, was done in our DFT code, another plane-wave PAW code.", "dft": "Plane-wave PAW DFT in VASP 6.6.1, with a cutoff of 500 eV, the Γ point alone, Gaussian smearing of 0.01 eV and a dipole correction. Each gas is one molecule in a box, at the same cutoff. The PAW datasets are VASP's C_GW_new, H_GW, N_GW_new, O_GW_new and Si, whose projectors are applied in real space on slabs. Structures were converged on r²SCAN+rVV10's own forces, to 0.03 eV/Å unless a doubt says otherwise, by our optimiser, in which a learned potential only chooses the next point. Each energy is then a single point from a fresh start, with its total moment held at a whole number. Where a closed shell on a slab had orbitals that polarise easily, or a narrow gap, a start with opposed moments was tried too, and a triplet if that won, if the gap was narrow or, in r²SCAN+rVV10, if one atom had filled and empty levels close together. A molecule with a small gap was tried at other total moments. Other methods began from r²SCAN+rVV10's moments, and on a slab kept an open shell's total. The lowest state is given, and that search can miss a lower one. The values in HSE06-D3(BJ), rev-vdW-DF2 and RPBE are such single points on r²SCAN+rVV10's structures, and not those methods' own minima or saddles. RPBE has no dispersion term, so can put a state that dispersion binds, as it does a large adsorbed molecule, far too high. Short launches in RPBE start each run, seed its spins, and print the charges of r²SCAN+rVV10's orbitals, which they then hold still. Their energies and forces, of which VASP can warn, aren't used.", "search": "Paths were searched with the potential PET-MAD (PET-MAD-S 1.6, learned from r²SCAN without spin), with D3(BJ) added. From 4 choices of reacting atoms it relaxed 224 poses with the bonds half made, tried to climb from 32 of them to saddles, and drove the bonds from 20 other starts, and found 43 paths, repeats included. The choices were of these sorts: at an OH bonded to one Si, with that group's own hydrogen; at an OH bonded to one Si, whose proton is passed on by an OH bonded to one Si. A second learned potential made 183 further searches for saddles and relaxed 200 poses of the adsorbed gas. 8 of the lowest paths were then tried in DFT. The record gives one that runs downhill from the gas if there is one, and otherwise the lowest, preferring those without side reactions. Each saddle has a negative curvature in DFT, and was followed down on both sides. A lower path, or another reaction altogether, may exist. Any barrier between the gas and the path's start wasn't searched for in DFT.", "clusters": "A value “on a cluster” is the slab's in HSE06-D3(BJ), plus the named method's less HSE06-D3(BJ)'s on C8H25NOSi2, which is cut from each structure around the reacting atoms, with H on its 3 cut bonds. A gas is its own cluster. Those runs are PySCF's, all-electron and scalar-relativistic (X2C), with density fitting and no counterpoise correction. The functionals are in x2c-TZVPPall with added diffuse functions, and the VV10 and rVV10 terms are evaluated on densities that were converged without them. Whatever the cluster leaves out, such as most of a molecule's binding by dispersion, stays the hybrid's. As a test of the cut, the change from r²SCAN+rVV10 to HSE06-D3(BJ) in the barrier differs by 0.01 eV between cluster and slab, or 4% of that value. In six other cases, ωB97M-V's values on a cluster lay a mean 0.07 eV (6%) from its values on the whole slab in our DFT code, mostly binding more, and 0.19 eV (25%) for one adsorption.", "zero_point_terms": "They are harmonic, from the vibrations of 12 atoms at and around the reacting bonds, with all the others held. Each is for r²SCAN+rVV10's own states, and needn't suit a method whose value is between others. None is given for a value whose free molecule isn't wholly among those atoms. DFT's are from central differences of 0.03 Å, which soften the turning of an X–H, so that a free H₂'s or HF's reads up to about 200i cm⁻¹. "}, "known_errors": ["This sort of step missed our check against measurements. Against 4 measured apparent activation energies, of silanes with silica's OH and of water with Al–CH₃, with zero-point terms added, r²SCAN+rVV10 was off by 0.27 eV on average (31% of their mean size), and too low in 2. On the same structures the error was 0.26 eV (30%) in HSE06-D3(BJ), 0.28 eV (33%) in rev-vdW-DF2, 0.48 eV (56%) in RPBE. Of 5 differences over 0.3 eV between those cases, r²SCAN+rVV10 had the right sign in 3, and was off by 0.45 eV (55%) on average. One reference was measured in supercritical CO₂, and one is our slope through two measured rates. No barrier of a metal precursor, or on a nitride, was checked. As a rough test of energies, one molecule's ligand exchanges in r²SCAN+rVV10 released this share of a whole cycle's measured heat, which includes the film's condensation: 72% for Al₂O₃. These checks, and any counts of repeated searches, are from calculations in our DFT code, another code. On our DFT code's structures for 81 cases, VASP's barriers and energies differed from that code's by a mean 0.016 eV in r²SCAN+rVV10 (1.4% of their mean size), by 0.009 eV or less in HSE06-D3(BJ) and RPBE (under 1%), and by 0.031 eV in rev-vdW-DF2 (3%). In the 38 quickest of 64 cases that were repeated whole, r²SCAN+rVV10's values differed by a median 0.013 eV (1%). But three of those searches ended with another path or site, and had values up to fourfold, or 1.5 eV, apart.", "In 97 random steps of this kind, searched with one potential, a second search with twice the tries found a path more than 0.1 eV lower, or one with no barrier, in 16, where barriers averaged 0.9 eV. Three slower ones hadn't ended, and neither search can find a mechanism that wasn't among its routes.", "In our DFT code, a finer k-mesh moved barriers and reaction energies by under 0.01 eV on average (under 1%), and by 0.17 eV at most.", "Energies are electronic ones, extrapolated to no smearing, with no zero-point, thermal or entropy terms and no spin–orbit coupling. They hold for this slab and coverage, and the slab's size wasn't varied for this case."], "doubts": ["Some of these results are doubtful; see the notes after them."], "reacting_bonds": {"site_and_mechanism": "at an OH bonded to one Si, with that group's own hydrogen", "bonds_to_form": ["H102–N121", "Si113–O98"], "bonds_to_break": ["O98–H102"], "bonds_free_to_break_or_stay": ["Si113–N121"]}, "outcome": "One saddle was found on the path.", "values": [{"quantity": "barrier", "definition": "The energy of the saddle less that of the path's start.", "eV": {"r²SCAN+rVV10": 0.35, "HSE06-D3(BJ)": 0.36, "rev-vdW-DF2": 0.29, "RPBE": 0.41, "ωB97M-V on a cluster": 0.33}, "agreement": "The slab's 3 methods with dispersion span 0.07 eV, or 20% of r²SCAN+rVV10's value.", "zero_point_term_to_add_eV": {"r²SCAN+rVV10": 0.06}}, {"quantity": "saddle's energy from the gas", "definition": "The energy of the saddle less that of the reactants apart. It's negative where the saddle lies below the gas's level.", "eV": {"r²SCAN+rVV10": -0.53, "HSE06-D3(BJ)": -0.55, "rev-vdW-DF2": -0.54, "RPBE": 0.64, "ωB97M-V on a cluster": -0.55}, "agreement": "The slab's 3 methods with dispersion agree on the sign, and span 0.02 eV, or 4% of r²SCAN+rVV10's value. RPBE, without dispersion, has the opposite sign to r²SCAN+rVV10."}, {"quantity": "reverse barrier", "definition": "The energy of the saddle less that of the path's end.", "eV": {"r²SCAN+rVV10": 0.25, "HSE06-D3(BJ)": 0.28, "rev-vdW-DF2": 0.13, "RPBE": 0.22, "ωB97M-V on a cluster": 0.28}, "agreement": "The slab's 3 methods with dispersion span 0.15 eV, or 60% of r²SCAN+rVV10's value.", "zero_point_term_to_add_eV": {"r²SCAN+rVV10": -0.02}}, {"quantity": "largest rise", "definition": "Each method's own largest rise from one state to a later one, between the reactants and the products, among the states that it calculated. In r²SCAN+rVV10 it's from the path's start to the saddle.", "eV": {"r²SCAN+rVV10": 0.35, "HSE06-D3(BJ)": 0.36, "rev-vdW-DF2": 0.29, "RPBE": 0.64, "ωB97M-V on a cluster": 0.33}, "agreement": "The slab's 3 methods with dispersion span 0.07 eV, or 20% of r²SCAN+rVV10's value.", "zero_point_term_to_add_eV": {"r²SCAN+rVV10": 0.06}}, {"quantity": "adsorption energy", "definition": "The energy of the path's start less that of the reactants apart. It's negative where the gas binds, before it reacts. Only places near the reacting sites were searched.", "eV": {"r²SCAN+rVV10": -0.87, "HSE06-D3(BJ)": -0.9, "rev-vdW-DF2": -0.83, "RPBE": 0.23, "ωB97M-V on a cluster": -0.88}, "agreement": "The slab's 3 methods with dispersion agree on the sign, and span 0.07 eV, or 8% of r²SCAN+rVV10's value. RPBE, without dispersion, has the opposite sign to r²SCAN+rVV10."}, {"quantity": "reaction energy", "definition": "The energy of the products apart less that of the reactants apart. It's negative where the step releases energy. The surface after was relaxed from this path's end, and may not be in its lowest form.", "eV": {"r²SCAN+rVV10": -0.64, "HSE06-D3(BJ)": -0.7, "rev-vdW-DF2": -0.58, "RPBE": -0.71, "ωB97M-V on a cluster": -0.71}, "agreement": "The slab's 3 methods with dispersion agree on the sign, and span 0.12 eV, or 19% of r²SCAN+rVV10's value. RPBE, without dispersion, has the same sign as r²SCAN+rVV10."}, {"quantity": "reaction energy to the lowest product found", "definition": "The same equation's energy, to the lowest product of a separate search over sites and conformers, which a learned potential proposed and DFT relaxed. No path to that product was calculated. This case's series take this value. Its route or site, before it relaxed: at an OH bonded to one Si, whose proton is passed on by an OH bonded to one Si. In it O98 is bonded to Si74 and Si113; H102 is bonded to O105; O105 is bonded to H102 and Si81; Si113 is bonded to H115, H114, H116 and O98.", "eV": {"r²SCAN+rVV10": -0.75, "HSE06-D3(BJ)": -0.78, "rev-vdW-DF2": -0.69, "RPBE": -0.77}, "agreement": "The slab's 3 methods with dispersion agree on the sign, and span 0.09 eV, or 12% of r²SCAN+rVV10's value. RPBE, without dispersion, has the same sign as r²SCAN+rVV10."}, {"quantity": "reaction energy before anything leaves", "definition": "The energy of the path's end less that of the reactants apart.", "eV": {"r²SCAN+rVV10": -0.78, "HSE06-D3(BJ)": -0.83, "rev-vdW-DF2": -0.67, "RPBE": 0.42, "ωB97M-V on a cluster": -0.83}, "agreement": "The slab's 3 methods with dispersion agree on the sign, and span 0.16 eV, or 21% of r²SCAN+rVV10's value. RPBE, without dispersion, has the opposite sign to r²SCAN+rVV10."}, {"quantity": "desorption energy of what leaves", "definition": "The energy of the products apart less that of the path's end. It includes the surface's relaxation afterwards, and no barrier to it was searched for.", "eV": {"r²SCAN+rVV10": 0.13, "HSE06-D3(BJ)": 0.13, "rev-vdW-DF2": 0.09, "RPBE": -1.13, "ωB97M-V on a cluster": 0.11}, "agreement": "The slab's 3 methods with dispersion agree on the sign, and span 0.04 eV, or 31% of r²SCAN+rVV10's value. RPBE, without dispersion, has the opposite sign to r²SCAN+rVV10."}], "rate_constants": {"about": "log₁₀ of rates in s⁻¹ over one saddle at one site, by harmonic transition-state theory. Each takes its method's energies, and r²SCAN+rVV10's quantum vibrations of the atoms that the zero-point terms cover, with those under 50 cm⁻¹ raised to that. The spread is that of the methods with dispersion. It isn't the whole error, since tunnelling, other paths, anharmonic motion and the other atoms' entropy are left out. None is given where a barrier is too low for the theory, or from a molecule that the method binds by under 3kT. They haven't been checked against measurements, and aren't rates of growth or etching.", "tables": [{"of": "From the path's start over the saddle. The molecule can desorb instead, so this doesn't rank gases by how readily they react.", "rates": [{"celsius": 100, "log10_per_second": {"r²SCAN+rVV10": 6.9, "HSE06-D3(BJ)": 6.7, "rev-vdW-DF2": 7.6, "RPBE": null, "ωB97M-V on a cluster": 7.1}, "spread_in_decades": 0.9}, {"celsius": 200, "log10_per_second": {"r²SCAN+rVV10": 8.0, "HSE06-D3(BJ)": 7.9, "rev-vdW-DF2": 8.5, "RPBE": null, "ωB97M-V on a cluster": 8.2}, "spread_in_decades": 0.6}, {"celsius": 300, "log10_per_second": {"r²SCAN+rVV10": 8.7, "HSE06-D3(BJ)": 8.6, "rev-vdW-DF2": 9.2, "RPBE": null, "ωB97M-V on a cluster": 8.9}, "spread_in_decades": 0.6}, {"celsius": 400, "log10_per_second": {"r²SCAN+rVV10": 9.2, "HSE06-D3(BJ)": 9.1, "rev-vdW-DF2": 9.6, "RPBE": null, "ωB97M-V on a cluster": 9.4}, "spread_in_decades": 0.5}]}]}, "notes": ["HSE06-D3(BJ)'s exact exchange is on VASP's coarser grid (PRECFOCK = Fast). "], "states": {"about": "All of these are r²SCAN+rVV10's, unless a key names another method. An atom's number is its place in the cell, and a bonded neighbour is any atom within about 1.3 times the sum of the covalent radii, which at a saddle can be a mere contact. Energies count from the surface before the step, with any arriving gas far away. An imaginary wavenumber is from DFT's curvature along a direction that the optimiser's model gave, so its size is roughly a lower limit. Stiff vibrations are the harmonic ones above 1300 cm⁻¹, of the atoms around the reacting bonds alone. A slab's gap and edges are those of the whole thin slab at its k-points, surface states and underside included, so they aren't the material's own. Where a molecule has no bound empty level, its LUMO is a state of its box. The dipole is the whole cell's, and is positive where its positive end is on top. Bader's charges are from VASP's smooth valence density, in basins that critic2 found, and in tests lay up to 0.23 e from those of our DFT code (about 6% of Si's, and 10% of H's). ", "in_order": [{"state": "the surface before the step", "is": "a minimum", "lengths_Å": {"O98–H102": 0.97}, "stiff_vibrations_per_cm": [3706], "bonded_neighbours_Å": {"O98": "H102 0.97, Si74 1.63", "H102": "O98 0.97"}, "bader_charges_e": {"O98": -1.5, "H102": 0.7}, "gap_eV": {"r²SCAN+rVV10": 6.71, "HSE06-D3(BJ)": 7.75}, "band_edges_from_the_vacuum_eV": {"r²SCAN+rVV10": {"highest_filled": -8.31, "lowest_empty": -1.6}, "HSE06-D3(BJ)": {"highest_filled": -9.2, "lowest_empty": -1.44}}, "dipole_e_Å": -0.1}, {"state": "the arriving gas", "is": "a molecule of SiC₈H₂₁N", "lengths_Å": {"Si113–N121": 1.72}, "stiff_vibrations_per_cm": [1362, 1401, 2146, 2207, 2223, 2964, 3007], "bonded_neighbours_Å": {"Si113": "H116 1.48, H115 1.48, H114 1.49, N121 1.72", "N121": "C122 1.47, C119 1.48, Si113 1.72"}, "bader_charges_e": {"Si113": 2.73, "N121": -1.54}, "homo_lumo_gap_eV": {"r²SCAN+rVV10": 5.02, "HSE06-D3(BJ)": 5.41}}, {"state": "the path's start", "is": "a minimum", "energy_eV": -0.87, "lengths_Å": {"H102–N121": 1.73, "Si113–O98": 3.32, "O98–H102": 1.01, "Si113–N121": 1.75}, "stiff_vibrations_per_cm": [1349, 1378, 2197, 2235, 2247, 2815, 2970, 3033], "bonded_neighbours_Å": {"O98": "H102 1.01, Si74 1.61", "H102": "O98 1.01", "Si113": "H116 1.48, H115 1.48, H114 1.49, N121 1.75", "N121": "C119 1.49, C122 1.50, Si113 1.75"}, "bader_charges_e": {"O98": -1.53, "H102": 0.67, "Si113": 2.69, "N121": -1.5, "sum over the atoms from the gas": 0.1}, "gap_eV": {"r²SCAN+rVV10": 4.77, "HSE06-D3(BJ)": 5.59}, "dipole_e_Å": 0.31}, {"state": "the saddle", "is": "a saddle", "energy_eV": -0.53, "lengths_Å": {"H102–N121": 1.05, "Si113–O98": 2.38, "O98–H102": 1.73, "Si113–N121": 1.86}, "angles_deg": {"O98–H102–N121": 130, "Si113–N121–H102": 95, "H102–O98–Si113": 63, "N121–Si113–O98": 72}, "bonded_neighbours_Å": {"O98": "Si74 1.59", "H102": "N121 1.05", "Si113": "H115 1.47, H116 1.47, H114 1.49, N121 1.86", "N121": "H102 1.05, C122 1.52, C119 1.52, Si113 1.86"}, "bader_charges_e": {"O98": -1.55, "H102": 0.56, "Si113": 2.69, "N121": -1.42}, "gap_eV": {"r²SCAN+rVV10": 5.57, "HSE06-D3(BJ)": 6.34}, "dipole_e_Å": 0.84}, {"state": "the path's end", "is": "a minimum", "energy_eV": -0.78, "lengths_Å": {"H102–N121": 1.02, "Si113–O98": 1.77, "O98–H102": 2.1, "Si113–N121": 1.95}, "bonded_neighbours_Å": {"O98": "Si74 1.59, Si113 1.77", "H102": "N121 1.02", "Si113": "H116 1.49, H115 1.52, H114 1.52, O98 1.77, N121 1.95", "N121": "H102 1.02, C122 1.51, C119 1.52, Si113 1.95"}, "bader_charges_e": {"O98": -1.64, "H102": 0.48, "Si113": 2.83, "N121": -1.29}, "gap_eV": {"r²SCAN+rVV10": 4.91, "HSE06-D3(BJ)": 5.56}, "dipole_e_Å": 0.57}, {"state": "the surface after the step", "is": "a minimum", "lengths_Å": {"Si113–O98": 1.64}, "stiff_vibrations_per_cm": [2190, 2224, 2257], "bonded_neighbours_Å": {"O98": "Si74 1.61, Si113 1.64", "Si113": "H114 1.48, H116 1.48, H115 1.49, O98 1.64"}, "bader_charges_e": {"O98": -1.64, "Si113": 2.78}, "gap_eV": {"r²SCAN+rVV10": 6.5, "HSE06-D3(BJ)": 7.55}, "band_edges_from_the_vacuum_eV": {"r²SCAN+rVV10": {"highest_filled": -7.97, "lowest_empty": -1.47}, "HSE06-D3(BJ)": {"highest_filled": -8.89, "lowest_empty": -1.34}}, "dipole_e_Å": 0.05}, {"state": "the leaving gas", "is": "a molecule of C₈H₁₉N", "lengths_Å": {"H102–N121": 1.02}, "stiff_vibrations_per_cm": [1333, 1344, 1480, 2884, 3002, 3464], "bonded_neighbours_Å": {"H102": "N121 1.02", "N121": "H102 1.02, C122 1.46, C119 1.47"}, "bader_charges_e": {"H102": 0.39, "N121": -1.16}, "homo_lumo_gap_eV": {"r²SCAN+rVV10": 5.0, "HSE06-D3(BJ)": 5.44}}]}, "structures": {"about": "Positions in Å of the reacting groups and the atoms that hold them, with the vacuum along +z. The slab is periodic in its plane, so two bonded atoms may be printed a cell apart. The minima and saddles are r²SCAN+rVV10's.", "the path's start": "Si74 1.14 10.67 12.37; O98 1.29 11.48 13.76; H102 1.10 11.08 14.67; Si113 -1.06 10.62 15.94; H114 -1.96 10.60 17.13; H115 -1.39 11.82 15.13; H116 -1.28 9.39 15.15; C117 2.93 13.77 17.01; C118 2.54 12.33 16.67; C119 1.07 12.02 16.94; C120 0.74 12.08 18.43; N121 0.65 10.74 16.31; C122 1.33 9.51 16.83; C123 0.46 8.71 17.79; C124 1.82 8.67 15.65; C125 2.52 7.37 16.04; H126 2.87 13.97 18.08; H127 2.27 14.48 16.49; H128 3.95 13.97 16.69; H129 2.76 12.14 15.61; H130 3.18 11.65 17.24; H131 0.48 12.80 16.44; H132 0.95 13.08 18.83; H133 1.35 11.37 19.00; H134 -0.31 11.86 18.63; H135 2.21 9.85 17.38; H136 -0.37 8.22 17.27; H137 0.04 9.34 18.58; H138 1.05 7.92 18.27; H139 2.50 9.28 15.05; H140 0.96 8.43 15.00; H141 1.83 6.66 16.51; H142 3.34 7.56 16.74; H143 2.94 6.89 15.16", "the saddle": "Si74 1.11 10.73 12.41; O98 1.12 11.55 13.77; H102 1.82 11.13 15.30; Si113 -0.37 11.12 15.58; H114 -1.13 10.92 16.85; H115 -0.73 12.48 15.18; H116 -0.71 9.95 14.76; C117 3.68 13.96 17.10; C118 3.29 12.50 16.89; C119 1.77 12.31 16.97; C120 1.24 12.36 18.39; N121 1.38 11.03 16.23; C122 1.84 9.72 16.83; C123 0.82 9.10 17.77; C124 2.21 8.80 15.68; C125 2.76 7.45 16.12; H126 3.43 14.32 18.10; H127 3.19 14.61 16.37; H128 4.76 14.08 16.97; H129 3.64 12.19 15.90; H130 3.79 11.87 17.62; H131 1.31 13.10 16.38; H132 1.45 13.34 18.81; H133 1.73 11.61 19.02; H134 0.16 12.21 18.43; H135 2.75 9.97 17.40; H136 -0.03 8.70 17.21; H137 0.45 9.80 18.51; H138 1.29 8.26 18.30; H139 2.96 9.30 15.04; H140 1.33 8.64 15.05; H141 2.00 6.85 16.63; H142 3.61 7.56 16.80; H143 3.10 6.88 15.25", "the path's end": "Si74 1.13 10.64 12.39; O98 1.17 11.33 13.82; H102 2.55 11.33 15.40; Si113 0.18 11.43 15.29; H114 -0.44 11.61 16.66; H115 -0.30 12.81 14.86; H116 -0.63 10.23 14.93; C117 4.11 14.21 17.34; C118 3.75 12.76 17.03; C119 2.23 12.54 17.00; C120 1.62 12.56 18.39; N121 1.90 11.29 16.19; C122 2.18 9.95 16.84; C123 1.04 9.45 17.72; C124 2.49 8.95 15.72; C125 2.93 7.58 16.22; H126 3.78 14.52 18.34; H127 3.65 14.88 16.61; H128 5.19 14.35 17.29; H129 4.17 12.49 16.06; H130 4.20 12.09 17.77; H131 1.80 13.35 16.41; H132 1.82 13.54 18.83; H133 2.09 11.82 19.04; H134 0.55 12.41 18.37; H135 3.08 10.09 17.45; H136 0.19 9.15 17.11; H137 0.70 10.18 18.44; H138 1.39 8.57 18.27; H139 3.28 9.37 15.08; H140 1.60 8.85 15.09; H141 2.13 7.06 16.74; H142 3.80 7.66 16.89; H143 3.23 6.96 15.37"}, "notes_on_the_results": {"doubts": ["At the path's end what is to leave is still bonded to an overfull atom (Si113–N121). No sound way on from there was found, so a higher saddle may follow."]}, "run_times": ["search for the step's paths with the learned potential PET-MAD and D3(BJ) (143 atoms): 3,509 s on 16 vCPUs (Intel Xeon).", "first guesses at the step's saddles with the learned potential PET-MAD and D3(BJ) (143 atoms): 759 s on 16 vCPUs (AMD EPYC).", "searches for saddles and their ends with a learned potential, and not DFT, 3 runs (143 atoms): 31 to 225 s each on one shared H100.", "relaxations with a learned potential, and not DFT, 2 runs (115 to 143 atoms): 45 to 49 s each on one shared H100.", "checks of the proposed structures with the learned potential PET-MAD and D3(BJ), 2 runs (143 atoms): 144 to 509 s each on 8 vCPUs (AMD EPYC, Intel Xeon).", "search for the lowest product with the learned potential PET-MAD and D3(BJ) (143 atoms): 614 s on 16 vCPUs (AMD EPYC).", "single points of a molecule or a capped cluster in HSE06-D3(BJ), ωB97M-V, r²SCAN+rVV10, in a triple-zeta basis, in PySCF, 4 runs (6 to 31 atoms): 32 to 279 s each on 8 vCPUs (AMD EPYC, Intel Xeon).", "single points of a molecule or a capped cluster in HSE06-D3(BJ), ωB97M-V, r²SCAN+rVV10, in a triple-zeta basis, in PySCF, 3 runs (37 atoms): 245 to 372 s each on 16 vCPUs (AMD EPYC)."]}